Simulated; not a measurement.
{"formula": "Sr5Cu2O8", "space_group": "I4/mmm", "property": "Raman spectrum", "method": {"name": "harmonic modes at Γ, from force constants, Born charges and Raman tensors by perturbation theory in r²SCAN, with Placzek's formula for a powder's areas at 532 nm and 300 K, off resonance", "program": "The DFT code, with our own scripts for the modes, their symmetries and their areas", "known_error": "In our tests on 40 insulators, half of 110 measured Raman lines were met within 1.4%, and nine in ten within 7%; the line of largest area was the one that is measured strongest in 8 of 10 crystals (whose spectra we took from memory), and no efficiency was set against a measured one."}, "notes": ["Strongest means of largest area. Widths aren't calculated, and a narrow line may stand taller.", "Only a few kinds of bond are examined in naming a mode's motion, so it may also stretch others.", "The remaining notes are on the crystal's structure and ground state.", "In our tests on oxides and fluorides of Cu or Ag that is beyond divalent, the gap in r²SCAN was typically 45 to 65% narrower than HSE06's, which may itself be too wide."], "caution": "Some of these results are doubtful; see the notes after them.", "values": {"lines_allowed_by_symmetry": 14, "strongest_line_cm-1": 576, "strongest_line_percent_of_area": 65, "strongest_line_efficiency_1e-9_per_cm_per_sr": 1700, "total_efficiency_1e-9_per_cm_per_sr": 2600, "lines": [{"frequency_cm-1": 119, "symmetry": "B1g", "area_percent_of_strongest": "<1", "kinetic_energy_and_motion": "Sr 61%, Cu 34%"}, {"frequency_cm-1": 127, "symmetry": "B2g", "area_percent_of_strongest": 1, "kinetic_energy_and_motion": "Sr 100%"}, {"frequency_cm-1": 164, "symmetry": "Eg", "area_percent_of_strongest": "<1", "kinetic_energy_and_motion": "Sr 39%, Cu 35%, O 25%"}, {"frequency_cm-1": 166, "symmetry": "A1g", "area_percent_of_strongest": "<1", "kinetic_energy_and_motion": "Sr 99%"}, {"frequency_cm-1": 192, "symmetry": "B1g", "area_percent_of_strongest": "<1", "kinetic_energy_and_motion": "Cu 53%, Sr 39%"}, {"frequency_cm-1": 201, "symmetry": "Eg", "area_percent_of_strongest": 6, "kinetic_energy_and_motion": "Sr 39%, O 36%, Cu 25%"}, {"frequency_cm-1": 246, "symmetry": "Eg", "area_percent_of_strongest": 13, "kinetic_energy_and_motion": "O 78%, Sr 21%; turns CuO₄ groups"}, {"frequency_cm-1": 354, "symmetry": "A1g", "area_percent_of_strongest": 3, "kinetic_energy_and_motion": "O 99%; bends CuO₄ groups"}, {"frequency_cm-1": 386, "symmetry": "B1g", "area_percent_of_strongest": 2, "kinetic_energy_and_motion": "O 87%; bends CuO₄ groups"}, {"frequency_cm-1": 388, "symmetry": "Eg", "area_percent_of_strongest": "<1", "kinetic_energy_and_motion": "O 94%; bends CuO₄ groups"}, {"frequency_cm-1": 426, "symmetry": "B1g", "area_percent_of_strongest": 16, "kinetic_energy_and_motion": "O 100%; stretches Cu–O antisymmetrically"}, {"frequency_cm-1": 503, "symmetry": "B2g", "area_percent_of_strongest": 10, "kinetic_energy_and_motion": "O 100%; bends CuO₄ groups"}, {"frequency_cm-1": 520, "symmetry": "Eg", "area_percent_of_strongest": 1, "kinetic_energy_and_motion": "O 66%, Cu 34%; stretches Cu–O antisymmetrically"}, {"frequency_cm-1": 576, "symmetry": "A1g", "area_percent_of_strongest": 100, "kinetic_energy_and_motion": "O 100%; stretches Cu–O symmetrically"}], "optical_modes_by_where_symmetry_allows_them": {"Raman": "3A1g + 4B1g + 2B2g + 5Eg", "infrared": "4A2u + 6Eu", "neither Raman nor infrared": "A1u + 2A2g + 2B1u + 2B2u"}, "mean_electronic_permittivity": 4.58}, "structure": {"cell": {"a": 8.067, "c": 6.519}, "sites": [["Sr", "2a", 0, 0, 0], ["Sr", "8h", 0.2761, 0.2761, 0], ["Cu", "4d", 0, 0.5, 0.25], ["O", "16n", 0, 0.2689, 0.2344]], "relaxed_in": "r²SCAN", "starting_structure": "a calculated one, made by putting other elements into a structure from the Materials Project or the Crystallography Open Database and relaxing it with the learned potential PET-OMat"}, "ground_state": {"method": "r²SCAN", "program": "dft", "energy_above_hull_meV_per_atom": 36, "magnetic_order": "none"}, "notes_on_the_results": {"notes": ["In the vibration at 576 cm⁻¹, with the largest move of an atom taken as 0.1 Å, the first-order changes of length include +0.10 Å for Cu–O (1.87 Å long) and −0.09 to 0.00 Å for Sr–O (2.53 to 2.70 Å long, and changing most at 2.65).", "For the three strongest lines, the sites with at least 15% of the kinetic energy are: O (100%) in the A1g line at 576 cm⁻¹; O (100%) in the B1g line at 426 cm⁻¹; O (78%) and Sr2 (21%) in the Eg line at 246 cm⁻¹. An element's sites are numbered in the structure's order.", "With a least direct gap of only 0.82 eV in r²SCAN, the Raman strengths are rough, and in our test a gap of 1.2 eV gave ZnO the wrong strongest line. They grow fast as a gap narrows, so any error in the gap shows in them, and a laser of 2.33 eV that is near the real gap, or above it, gives other strengths, by resonance.", "A separate calculation of its harmonic spectrum, by frozen waves, found no imaginary mode at its own wavevectors."]}, "run_times": {"this_property": ["r²SCAN DFPT Γ-point phonons, permittivity and Born charges with their ground state (15 atoms, 96 k-points, further k-points of its own for the field's response): 70 s on 16 vCPUs (AMD EPYC).", "r²SCAN DFPT Raman tensors and χ⁽²⁾ with their ground state (15 atoms, 4×4×4 k-mesh, 6×6×6 k-mesh for the density and further k-points of its own for the field's response): 2.0 min on 16 vCPUs (AMD EPYC).", "Together these used 51 vCPU-minutes."]}}